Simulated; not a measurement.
{"formula": "Lu2CoB6", "space_group": "Pbam", "property": "electric field gradients and quadrupole couplings", "method": {"name": "r²SCAN", "program": "dft", "known_error": "In our tests on 74 crystals, none a known magnet or with a U, 83 quadrupole couplings lay typically 10% from the measured ones, but small ones can be far off, and in four salts with nearly degenerate d orbitals Fe's Mössbauer splittings were mostly 1.6 to 3 times too large."}, "notes": ["The gradients are for atoms at rest. Vzz is the tensor's principal value of largest size. A coupling is the size of eQVzz/h, for the isotope's tabulated quadrupole moment Q (Stone, IAEA, INDC(NDS)-0833, 2021). A site's number counts its element's sites in the structure's order.", "Spin–orbit coupling is left out, which can move the gradients at and beside Lu. In our tests it moved some heavy elements' by next to nothing, and Bi's in Bi₂Se₃ by over half.", "The gradients are those of the magnetic state, whose order, uneven filling of the orbitals or slight distortion can give a site a gradient or an asymmetry that the structure's symmetry forbids. Where it makes a site's atoms differ, the largest is given. An NQR line leaves out the hyperfine field of that order, which would split it.", "The remaining notes are on the crystal's structure and ground state.", "r²SCAN can give a metal moments that are too large, or that the real one lacks, and can choose the wrong order."], "caution": "Some of these results are doubtful; see the notes after them.", "values": {"sites": {"Lu1": {"Vzz_1e21_V_per_m2": 1.72, "asymmetry": 0.41, "isotope": "175Lu", "quadrupole_coupling_size_MHz": 145, "highest_NQR_line_MHz": 30.6}, "Lu2": {"Vzz_1e21_V_per_m2": -5.57, "asymmetry": 0.4, "isotope": "175Lu", "quadrupole_coupling_size_MHz": 470, "highest_NQR_line_MHz": 99.0}, "Co": {"Vzz_1e21_V_per_m2": 4.12, "asymmetry": 0.22, "isotope": "59Co", "quadrupole_coupling_size_MHz": 41.9, "highest_NQR_line_MHz": 8.93}, "B1": {"Vzz_1e21_V_per_m2": 0.76, "asymmetry": 0.64, "Vzz_axis": "along c", "isotope": "11B", "quadrupole_coupling_size_MHz": 0.748, "highest_NQR_line_MHz": 0.399}, "B2": {"Vzz_1e21_V_per_m2": 1.15, "asymmetry": 0.19, "Vzz_axis": "along c", "isotope": "11B", "quadrupole_coupling_size_MHz": 1.12, "highest_NQR_line_MHz": 0.566}, "B3": {"Vzz_1e21_V_per_m2": 0.54, "asymmetry": 0.85, "Vzz_axis": "at 68° to its shortest bond (to B)", "isotope": "11B", "quadrupole_coupling_size_MHz": 0.533, "highest_NQR_line_MHz": 0.297}, "B4": {"Vzz_1e21_V_per_m2": 1.27, "asymmetry": 0.69, "Vzz_axis": "along c", "isotope": "11B", "quadrupole_coupling_size_MHz": 1.25, "highest_NQR_line_MHz": 0.673}, "B5": {"Vzz_1e21_V_per_m2": 0.99, "asymmetry": 0.97, "isotope": "11B", "quadrupole_coupling_size_MHz": 0.974, "highest_NQR_line_MHz": 0.558}, "B6": {"Vzz_1e21_V_per_m2": 0.88, "asymmetry": 0.62, "Vzz_axis": "along c", "isotope": "11B", "quadrupole_coupling_size_MHz": 0.862, "highest_NQR_line_MHz": 0.458}}}, "structure": {"cell": {"a": 8.957, "b": 11.308, "c": 3.481}, "sites": [["Lu", "4g", 0.0566, 0.1299, 0], ["Lu", "4g", 0.1757, 0.415, 0], ["Co", "4g", 0.14, 0.6798, 0], ["B", "4h", 0.0154, 0.2888, 0.5], ["B", "4h", 0.0531, 0.5662, 0.5], ["B", "4h", 0.1058, 0.9714, 0.5], ["B", "4h", 0.1338, 0.8162, 0.5], ["B", "4h", 0.2066, 0.2369, 0.5], ["B", "4h", 0.2524, 0.0818, 0.5]], "relaxed_in": "r²SCAN", "starting_structure": "a measured one from the Crystallography Open Database"}, "ground_state": {"method": "r²SCAN", "program": "dft", "energy_above_hull_meV_per_atom": 0, "magnetic_order": "ferromagnetic"}, "notes_on_the_results": {"notes": ["By Löwdin's projections, B2's p orbital along the axis of Vzz holds 0.84 electrons, and the two across it 0.89 each on average; B4's p orbital along the axis of Vzz holds 0.82 electrons, and the two across it 0.89 each on average; B5's p orbital along the axis of Vzz holds 0.85 electrons, and the two across it 0.87 each on average. These counts move charge from anions to cations, so they compare only between sites with like neighbours, and to about 0.03 electron. In our tests an imbalance of under 0.2 electron followed the gradient poorly.", "At Lu1, Lu2 and Co, a coarser mesh of k-points may change the gradient by up to a quarter, or by 0.04 × 10²¹ V/m² where it is small.", "Where the asymmetry is near 1, Vzz's sign and axis say little."]}, "run_times": {"this_property": ["r²SCAN single point with electric field gradients, 2 runs (36 atoms, spin-polarised): 97 s (162 k-points) and 2.5 min (320 k-points) on 16 vCPUs (AMD EPYC).", "r²SCAN single point (36 atoms, 252 k-points, spin-polarised): 2.8 min on 16 vCPUs (AMD EPYC).", "Together these used 1.8 vCPU-hours."]}}